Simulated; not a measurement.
{"formula": "Cu2HgSiTe4", "space_group": "I-42m", "property": "phonon-limited carrier mobility", "of": {"carriers": "holes"}, "method": {"name": "An attempt at the Boltzmann equation with all phonons and electron–phonon matrix elements in PBEsol at the structure given", "program": "ABINIT 10.8.3"}, "notes": ["The remaining notes are on the crystal's structure and ground state.", "The ground state's two gaps alone don't show whether spin–orbit coupling has inverted the bands.", "r²SCAN+rVV10 puts Cu's and Ag's filled d levels too high, so such a compound's gap is typically 0.6 to 1.1 eV too narrow, and can close.", "With spin–orbit coupling a gap in r²SCAN+rVV10 is usually too narrow, unless the bands are inverted, so it needn't be nearer the real one than the gap without."], "caution": "Some of these results are doubtful; see the notes after them.", "structure": {"cell": {"a": 6.117, "c": 11.78}, "sites": [["Cu", "4d", 0, 0.5, 0.25], ["Hg", "2a", 0, 0, 0], ["Si", "2b", 0, 0, 0.5], ["Te", "8i", 0.2295, 0.2295, 0.3646]], "relaxed_in": "r²SCAN+rVV10", "starting_structure": "a calculated one from the Materials Project"}, "values": {"drift_mobility_300K_cm2_per_V_s": null}, "ground_state": {"method": "r²SCAN+rVV10", "program": "our DFT code", "energy_above_hull_meV_per_atom": 0, "magnetic_order": "none"}, "notes_on_the_results": {"notes": ["No value is given, since we calculate the scattering in PBEsol, in which this crystal's valence and conduction bands overlap or lie under 0.1 eV apart, or else meet once spin–orbit coupling is added."], "on_the_method": {"known_error": "It leaves out defects, dopants, polarons and two-phonon scattering, and our tests, in which ten mobilities came out 0.7 to 3.2 times those measured, had no run that failed a check, as this one did."}}, "run_times": {"this_property": ["ABINIT, PBEsol search for band valleys with its ground state (8 atoms): 12 min on 32 vCPUs (AMD EPYC)."]}}